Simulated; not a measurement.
{"formula": "LaPd2Ga3", "space_group": "P6/mmm", "property": "orbital make-up of the electronic states", "method": {"name": "r²SCAN, with Löwdin's projections of the states", "program": "our DFT code", "known_error": "In our tests on 61 crystals, our DFT code and VASP agreed within 0.05 eV on a centre and 1 point on a share nine times in ten, but another choice of orbitals often changes a share by 10 to 60% of itself, and typically moves a centre by 0.1 eV, or by 0.3 for an early metal's d and 0.7 for a metal's p."}, "notes": ["Our DFT code projects the states on free atoms' orbitals, made orthogonal by Löwdin's method, and our own script averages over energy, so counts and shares are approximate.", "A shell's centre is the mean energy of the middle 80% of its filled states, over all its element's atoms, and its marks are the means around their 10% and 90% points. Its count includes its share of the bonds, so a formally empty shell has one too.", "Energies are from the Fermi level, and states are counted down to −12 eV, or −17 for La 5d, Ga 4s and Ga 4p. A shell may have gaps between its marks, so its centre is a mean and needn't be a level. Weight in a distant band can pull a mark far out, and the centre too.", "Densities of states are of both spins, and are converged to about 5%, except beside narrow peaks and in dips. Those at the Fermi level are averaged over about 0.1 eV, so beside a steep edge they take in its tail.", "The rest of the states lies in shells that aren't named, such as most elements' outer s, or in no orbital, as between the atoms. Most metals' empty p shells aren't projected on, so their neighbours' counts and shares take in part of that weight.", "The d shell of La is wide enough to take in part of the neighbours' states, so its weight in the filled states and at the Fermi level can be too high.", "The f shell of La is empty in the free atom, so its count is mixed in from other states, and its weight in the filled states and at the Fermi level depends much on the projection."], "values": {"filled_shells": {"La 5d": {"electrons_per_atom": 2.1, "centre_eV": -2.39, "lower_mark_eV": -6.6, "upper_mark_eV": -0.3}, "La 4f": {"electrons_per_atom": 0.2, "centre_eV": -2.01, "lower_mark_eV": -4.8, "upper_mark_eV": -0.2}, "Pd 4d": {"electrons_per_atom": 9.2, "centre_eV": -3.38, "lower_mark_eV": -4.8, "upper_mark_eV": -1.8}, "Ga 4s": {"electrons_per_atom": 1.0, "centre_eV": -6.81, "lower_mark_eV": -9.5, "upper_mark_eV": -2.2}, "Ga 4p": {"electrons_per_atom": 2.2, "centre_eV": -3.33, "lower_mark_eV": -8.1, "upper_mark_eV": -0.5}}, "states_at_the_fermi_level_per_eV_per_atom": 0.38, "mean_states_per_eV_per_atom_in_ranges_from_the_fermi_level": {"−1.5 to 0 eV": 0.54, "−0.3 to 0 eV": 0.44, "0 to 0.3 eV": 0.34, "0 to 1.5 eV": 0.31}, "shares_at_the_fermi_level_percent": {"Ga 4p": 45, "La 5d": 25, "Pd 4d": 17, "Ga 4s": 4, "La 4f": 3, "the rest": 6}, "states_at_the_fermi_level_per_eV_per_atom_of_its_element": {"La 5d": 0.57, "La 4f": 0.079, "Pd 4d": 0.19, "Ga 4s": 0.029, "Ga 4p": 0.34}}, "structure": {"cell": {"a": 5.432, "c": 4.306}, "sites": [["La", "1a", 0, 0, 0], ["Pd", "2c", "1/3", "2/3", 0], ["Ga", "3g", 0.5, 0, 0.5]], "relaxed_in": "r²SCAN", "starting_structure": "a measured one from the Crystallography Open Database"}, "ground_state": {"method": "r²SCAN", "program": "our DFT code", "energy_above_hull_meV_per_atom": 20, "magnetic_order": "none"}, "notes_on_the_results": {"notes": ["Within 1.5 eV of the Fermi level the density of states, per eV and atom and averaged over about 0.1 eV, is highest (0.70) at −1.05 eV. It stays above half of that from −1.83 to +0.13 eV. Within 1.5 eV of the Fermi level it is lowest (0.26) at +0.80 eV."]}, "run_times": {"this_property": ["Our DFT code, r²SCAN single point with density of states (6 atoms, 8×8×8 k-mesh, 2,940-point k-mesh for the density of states): 16 s on 4 vCPUs (AMD EPYC)."]}}